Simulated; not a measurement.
{"formula": "EuSe2", "space_group": "I4/mcm", "property": "the gap and the moments in HISS, a hybrid with two range separations", "method": {"name": "a middle-range hybrid, starting from the crystal as relaxed in r²SCAN+rVV10", "program": "our DFT code", "run_in": "HISS", "in_general": "HISS has exact exchange only at middle range (Lucero et al., 2012). Spin–orbit coupling and zero-point motion are left out. Allowing for those, in our tests it usually beat HSE06 in main-group semiconductors above 1.5 eV (tetrahedral ones mostly within 0.3), copper and silver halides, and wide-gap ionic crystals, though there it stays too narrow. Narrower gaps were too wide, and transition-metal oxides' by up to 3 eV. Our DFT code gives the levels and the moments, and our own scripts find the band edges among them.", "caveats": ["The ground state's runs didn't search the filling of the open d or f shell, so a state of lower energy, perhaps with a gap, may have been missed.", "With divalent europium a hybrid's gap can depend on the code. In HSE06, on the same structures of 18 such crystals, VASP's gap was 6 to about 75% narrower than that of our DFT code, with a median of 13%. The difference was mostly about 0.2 eV, so it matters most in narrow gaps. Our DFT code is probably nearer to HSE06's own result, since its all-electron and PAW gaps agreed within 3% in three such crystals, though no independent code has confirmed that.", "The authors of HISS fitted its three parameters partly to the band gaps of a small set of solids, and this crystal may have been among them."]}, "notes": ["Our DFT code calculated the crystal as relaxed in r²SCAN+rVV10, with no atom moved and in its magnetic order, in HISS, which has exact exchange only at middle range, on PBE: at most 36%, where two electrons are 0.8 Å apart, and none where they meet or are far apart."], "values": {"band_gap_by_HISS_in_eV": 0.99, "excess_of_the_least_direct_gap_over_the_band_gap_by_HISS_in_eV": 0.88}, "structure": {"cell": {"a": 6.342, "c": 7.621}, "sites": [["Eu", "4a", 0, 0, 0.25], ["Se", "8h", 0.1367, 0.6367, 0]], "relaxed_in": "r²SCAN+rVV10", "starting_structure": "a calculated one from the Alexandria database"}, "notes_on_the_results": {"notes": ["Band gap (HISS): 0.99 eV, indirect, from the zone-boundary point k = (0, 0, 1) to a point near k = (0.26, 0.26, 0). Both edges belong to the majority spin. The least direct gap within one spin is 1.87 eV, at a point near k = (0.26, 0.26, 0). Here k is in the reciprocal axes of the conventional cell. With divalent europium the gap in other hybrids depends on the code: VASP's is usually narrower than our DFT code's.", "Band gap (r²SCAN+rVV10): none, as the valence and conduction bands overlap, by at least 0.27 eV. The density of states at the Fermi level, averaged over about 0.1 eV, is 0.16 per eV per atom. Its spin polarisation is 82%, in favour of the majority spin. It is on the verge of being a half-metal, and isn't counted as one: the minority spin has a gap of 0.96 eV, with the Fermi level within 0.05 eV of its upper edge. But r²SCAN puts europium's filled 4f states too high, which often closes a gap, and makes what is said of the two spins unreliable. The electrons here nearly fill whole bands, so the real crystal may well be a semiconductor.", "Moments in HISS: Eu 6.91 (6.79 before) μB, with a net moment of 7.00 μB per formula unit."]}, "run_times": {"this_calculation": ["Our DFT code, HISS single point with band energies, 4 runs (6 atoms, 5×5×5 k-mesh, spin-polarised): from 3.6 min (bands at 5 k-points) to 8.1 min (bands at 15 k-points) on 16 vCPUs (Intel Xeon), summing to 23 min.", "Our DFT code, PBEsol+U single point, 2 runs (6 atoms, 16 k-points, spin-polarised): 4 to 5 s each on 4 vCPUs (AMD EPYC).", "Our DFT code, PBEsol+U search for the lowest filling of the orbitals (6 atoms, 16 k-points, spin-polarised, light settings): 7 s on 4 vCPUs (AMD EPYC).", "Together these used 6.1 vCPU-hours."]}}